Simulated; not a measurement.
{"step": "Si–N + HF → Si–F + H–N", "site": "one of the stack's own Si–N bonds", "place": "2.2 Å into the amorphous Si₂N₂O from interface 1, Si(001) under Si₂N₂O", "stack": "Si₂N₂O on Si(001)", "series": ["the reactions of one bond (at Si185–N166, one of the stack's own Si–N bonds) in a stack of Si₂N₂O on Si(001), by the reagent"], "model": "The clean cell has 244 atoms and is 11.5 × 11.5 Å in the plane. It repeats 18 Å of Si and 10 Å of amorphous Si₂N₂O, with no vacuum. In the plane the Si has r²SCAN's lattice constant (a = 5.444 Å). The film is one small, fully bonded network of about 2.9 g/cm³, which stands in for the glass. The channel's atoms with one, two and three bonds to O or N number 2, 6 and 1 at interface 1, and 2, 6 and 1 at interface 2. The cell is one of 48 networks that were annealed by switching bonds under a model of springs, with eight H atoms on chosen sorts of site. The learned potential PET-MAD relaxed the lowest, and r²SCAN chose among eight for a low energy, a clean gap, a small field in the channel and a usual density. The first choice broke bonds as it aged, and this is a later one. The cell was aged until 47 anneals and pushes with PET-MAD proposed nothing that r²SCAN put 0.01 eV lower. r²SCAN then relaxed its atoms and its period. A real interface has many local structures, and this is only one.", "method": "Plane-wave PAW DFT in our DFT code, with waves that fade out about a cutoff of 510 eV and end at 561, the one k-point (¼, ¼, ¼) and 0.01 eV of Gaussian smearing. A model of springs sketched routes for this step, with its possible partners and the sides from which they meet. PET-MAD and another learned potential followed those, and proposed 4 routes. The meta-GGA r²SCAN took a single point at each one's top, and relaxed the ends of each, with all atoms free in a fixed lattice. It ran a climbing-image nudged elastic band of five inner images on 1 of them. The screened hybrid HSE06 then relaxed that route's ends and band again. The values in the double range-separated hybrid HISS are single points on HSE06's structures. The values in r²SCAN+rVV10 and the GGA RPBE are single points on r²SCAN's structures. The periodic images of each stage's fitted dipole are removed by this study's own model of layered dielectrics. Every functional's start, top and end were solved with a search for lower electronic states. This is one step at one site of one model, and another mechanism can be lower. The energies have no vibrations, tunnelling or temperature.", "known_errors": "Against 10 measured activation energies of H₂'s reaction with dangling bonds and of the H's loss, with zero-point terms, HSE06 was 0.35 eV off on average (16% of their size). That missed our marks, but beat predicting no change between like cases. The others' mean misses were: HISS 0.36 eV (17%), r²SCAN 0.39 eV (18%). At the Si and Ge of a channel, its barriers counted from H₂ in the gas were on average 0.33 eV too low (21%), and its energies to free an H atom 0.48 eV too high (18%). Some of the measured barriers count from H₂ dissolved in the oxide, which could move that first error by 0.1 eV (6%) either way. Those are all in Si, SiGe, SiC or SiO₂, and no other material's, passivant's or step's energy was checked. In 162 cases drawn at random, a wider search from another seed found a top over 0.1 eV lower in r²SCAN for 11, by up to 1.05 eV (65% of its barrier). In 124 cases, VASP's r²SCAN barrier on the same structures differed by 0.01 eV on average (0.9%).", "notes": ["In HSE06 and r²SCAN the step between the relaxed ends differs from its name, as N152–Si209 also forms and N167–Si185 also forms.", "In HSE06 and r²SCAN an atom over 5 Å away moves by over 0.4 Å between the ends, so the energies may include a change in the stack itself.", "In HSE06 and r²SCAN the top is that of the reactants' approach, and F245–H246 breaks between later images, so no rates are given.", "In HSE06 the path passes a well of at least 0.28 eV, so it is more than one step, and only one of its tops was climbed.", "In r²SCAN the path passes a well of at least 0.35 eV, so it is more than one step, and only one of its tops was climbed."], "conventions": "The reaction energy is the end's less the start's. Each is this route's own local minimum, with the reactants or the products side by side, and their lowest form can lie well under it. Atoms keep their numbers in the clean stack, but for added ones and the site's own H, which follow those, and z runs across the layers. Each near atom is given in one periodic image, so a bond may cross the cell's edge. An IAO charge is an atom's charge in our DFT code's intrinsic atomic orbitals.", "bonds_in_HSE06": {"broken": ["N166–Si185", "F245–H246"], "formed": ["N152–Si209", "N166–H246", "N167–Si185", "Si185–F245"]}, "barrier_eV": {"HSE06": 0.57, "HISS": 0.57, "r²SCAN": 0.52, "r²SCAN+rVV10": 0.51, "RPBE": 0.59}, "reverse_barrier_eV": {"HSE06": 2.42, "HISS": 2.59, "r²SCAN": 2.36, "r²SCAN+rVV10": 2.33, "RPBE": 2.12}, "reaction_energy_eV": {"HSE06": -1.86, "HISS": -2.02, "r²SCAN": -1.83, "r²SCAN+rVV10": -1.82, "RPBE": -1.53}, "eV over the neutral site alone and HF in the gas": {"start": {"HSE06": 1.03, "HISS": 0.98, "r²SCAN": 0.78, "r²SCAN+rVV10": 0.58, "RPBE": 1.48}, "top": {"HSE06": 1.6, "HISS": 1.55, "r²SCAN": 1.31, "r²SCAN+rVV10": 1.1, "RPBE": 2.07}, "end": {"HSE06": -0.83, "HISS": -1.04, "r²SCAN": -1.05, "r²SCAN+rVV10": -1.24, "RPBE": -0.05}}, "agreement_of_the_functionals": {"spread_of_the_barrier": "0.08 eV, or 14% of HSE06's barrier", "all_give_the_reaction_energy_one_sign": true}, "paths": {"HSE06": {"distance_along_it_angstrom": [0.0, 0.97, 2.39, 3.66, 5.1, 6.69, 8.42], "uncorrected_energy_eV": [0.0, 0.57, -0.3, -0.02, -0.68, -1.47, -1.85], "lengths_angstrom": {"N152–Si209": [2.51, 2.41, 2.12, 2.11, 2.12, 2.12, 2.13], "N166–Si185": [1.84, 2.37, 3.5, 3.34, 3.09, 3.19, 3.39], "N166–H246": [2.83, 2.71, 3.2, 2.31, 1.04, 1.01, 1.02], "N167–Si185": [3.26, 2.4, 1.88, 1.86, 1.86, 1.87, 1.88], "Si185–F245": [2.94, 2.65, 2.79, 2.53, 1.79, 1.73, 1.73], "F245–H246": [0.94, 0.96, 0.95, 0.95, 1.72, 2.93, 3.79]}}, "r²SCAN": {"distance_along_it_angstrom": [0.0, 0.91, 2.35, 3.6, 4.78, 6.55, 8.28], "uncorrected_energy_eV": [0.0, 0.52, -0.32, 0.03, -0.62, -1.47, -1.83], "lengths_angstrom": {"N152–Si209": [2.56, 2.48, 2.16, 2.14, 2.15, 2.15, 2.16], "N166–Si185": [1.85, 2.39, 3.48, 3.27, 3.06, 3.2, 3.38], "N166–H246": [2.81, 2.72, 3.14, 2.08, 1.05, 1.01, 1.02], "N167–Si185": [3.24, 2.45, 1.88, 1.87, 1.87, 1.88, 1.89], "Si185–F245": [2.9, 2.65, 2.75, 2.51, 1.85, 1.74, 1.74], "F245–H246": [0.95, 0.96, 0.96, 0.96, 1.67, 2.94, 3.79]}}}, "hydrogen's_vibrations_in_r²SCAN": {"moving_atoms_with_all_others_held": ["H246"], "harmonic_modes_per_cm": {"start": [732, 858, 3321], "top": [826, 978, 3050], "end": [560, 1251, 3245]}, "note": "The top's unstable mode needs atoms that are held here, so it isn't among these, and the top's zero-point term keeps a mode too many.", "zero_point_energy_to_add_eV": {"barrier": {"H": -0.004, "D": -0.003}, "reverse_barrier": {"H": -0.013, "D": -0.009}, "reaction_energy": {"H": 0.009, "D": 0.006}}}, "electrons_in_HSE06": {"gap of Si, eV": 1.13, "start": {"iao_charges": {"F245": -0.47, "H246": 0.44, "N166": -1.12, "Si185": 1.58}}, "top": {"iao_charges": {"F245": -0.48, "H246": 0.44, "N166": -1.17, "Si185": 1.6}}, "end": {"iao_charges": {"F245": -0.59, "H246": 0.3, "N166": -1.06, "Si185": 1.62}}}, "ends_in_HSE06": {"start": [{"atom": "F245", "bonds_angstrom": {"H246": 0.943}}, {"atom": "H246", "bonds_angstrom": {"F245": 0.943}}, {"atom": "N166", "bonds_angstrom": {"Si191": 1.704, "Si210": 1.722, "Si185": 1.839}, "bond_angles_degrees": [86.3, 125.7, 131.6]}, {"atom": "Si185", "bonds_angstrom": {"O220": 1.629, "N140": 1.685, "N146": 1.695, "N166": 1.839}, "bond_angles_degrees": [89.4, 103.9, 104.3, 105.7, 126.7, 129.1]}], "end": [{"atom": "F245", "bonds_angstrom": {"Si185": 1.734}}, {"atom": "H246", "bonds_angstrom": {"N166": 1.017}}, {"atom": "N166", "bonds_angstrom": {"H246": 1.017, "Si191": 1.684, "Si210": 1.695}, "bond_angles_degrees": [109.5, 111.5, 138.8]}, {"atom": "Si185", "bonds_angstrom": {"O220": 1.662, "N140": 1.7, "F245": 1.734, "N146": 1.775, "N167": 1.88}}]}, "near_atoms_in_HSE06_angstrom": {"start": {"H246": [0.08, -0.08, 0.08], "F245": [-0.09, -0.72, 0.75], "O231": [0.18, 1.28, -1.0], "H178": [1.94, -0.57, 0.04], "N125": [-0.7, 1.51, 1.66], "Si206": [-0.16, 2.41, 0.22], "O220": [-0.33, -2.16, -1.2], "Si210": [-0.52, 0.81, -2.5], "N166": [-1.9, -0.05, -1.94], "H168": [-0.04, -2.59, 1.33], "O230": [1.87, 0.98, 1.96], "Si185": [-1.91, -1.77, -1.31], "Si204": [0.46, 0.93, 2.74], "Si191": [-3.02, 0.29, -0.7], "Si184": [0.64, -1.93, -2.49], "N140": [-2.97, -1.3, -0.09], "N153": [-2.94, 1.43, 0.54], "N137": [0.29, -0.47, -3.31], "O241": [0.48, -0.55, 3.38], "N167": [-0.87, -3.13, 1.47], "Si179": [-2.16, -2.5, 2.35], "O227": [-0.68, 2.11, -3.48], "N146": [-2.66, -3.11, -2.02], "N155": [-4.68, 0.15, -1.17], "N158": [-3.93, 2.75, -1.61], "Si209": [-4.14, -1.43, 2.72], "Si216": [-4.92, 1.4, -2.26], "Si189": [-4.3, -2.96, -2.55], "N157": [-4.35, 1.15, -3.92], "Si109": [-4.24, -0.51, -4.63], "N152": [-5.38, 0.4, 3.92]}, "top, those over 0.1 Å from the start": {"H246": [0.0, 0.0, 0.0], "F245": [-0.23, -0.66, 0.65], "H168": [-0.18, -2.56, 1.25], "Si185": [-1.85, -2.1, -0.88], "N167": [-1.07, -3.05, 1.19], "N146": [-2.67, -3.27, -1.77], "Si189": [-4.24, -2.98, -2.47]}, "end, those over 0.1 Å from the start": {"H246": [-2.68, 0.92, -2.91], "F245": [-0.88, -0.81, -0.05], "O231": [0.28, 1.37, -1.08], "H178": [1.56, -0.71, 0.08], "N125": [-0.7, 1.34, 1.58], "O220": [-0.29, -2.65, -1.21], "Si210": [-0.46, 0.96, -2.51], "N166": [-2.09, 0.69, -2.11], "H168": [-0.28, -2.6, 1.31], "Si185": [-1.73, -2.26, -0.47], "Si184": [0.5, -2.02, -2.45], "N140": [-3.1, -1.3, -0.19], "N137": [0.09, -0.53, -3.19], "N167": [-1.19, -3.04, 1.15], "Si179": [-2.36, -2.54, 2.36], "O227": [-0.48, 2.16, -3.62], "N146": [-2.69, -3.34, -1.5], "N158": [-4.02, 2.79, -1.58], "Si209": [-4.27, -1.34, 2.76], "Si189": [-4.16, -2.95, -2.34], "N152": [-5.27, 0.23, 3.79]}}, "run_times": ["r²SCAN relaxation in our DFT code (244 atoms): 43 s on 16 vCPUs (AMD EPYC).", "r²SCAN single point with a search for lower states in our DFT code (244 atoms): 87 s on 16 vCPUs (AMD EPYC).", "sketches of the reaction's routes from a model of springs: 4 s on 2 vCPUs (AMD EPYC).", "searches for saddles and their ends with a learned potential, and not DFT (246 atoms): 35 s on one shared H100.", "r²SCAN single point in our DFT code, 4 runs (246 atoms): 51 to 108 s each on 16 vCPUs (AMD EPYC, Intel Xeon).", "r²SCAN relaxation of a reaction's end in our DFT code, 6 runs (246 atoms): 97 to 1,107 s each on 16 vCPUs (AMD EPYC, Intel Xeon, Intel Xeon 6975P-C).", "search of the reaction's routes with the learned potential PET-MAD (246 atoms): 1,205 s on 16 vCPUs (AMD EPYC).", "r²SCAN relaxation of a reaction's end in our DFT code, 4 runs (246 atoms): 12 to 25 s each on one H100.", "r²SCAN elastic band in our DFT code, 2 runs (246 atoms): 40 to 45 s each on one H100.", "r²SCAN single point with a search for lower states in our DFT code, 3 runs (246 atoms): 11 to 12 s each on one H100.", "HSE06 relaxation in our DFT code (244 atoms): 251 s on 16 vCPUs (AMD EPYC).", "HSE06 single point with a search for lower states in our DFT code (244 atoms): 364 s on 32 vCPUs (AMD EPYC).", "HSE06 relaxation of a reaction's end in our DFT code, 2 runs (246 atoms): 15 to 28 s each on one H100.", "HSE06 elastic band in our DFT code (246 atoms): 100 s on one H100.", "HSE06 single point with a search for lower states in our DFT code, 3 runs (246 atoms): 30 to 32 s each on one H100.", "HISS single point with a search for lower states in our DFT code, 3 runs (246 atoms): 46 to 73 s each on one H100.", "HISS single point with a search for lower states in our DFT code (244 atoms): 365 s on 32 vCPUs (AMD EPYC).", "RPBE single point with a search for lower states in our DFT code, 3 runs (246 atoms): 10 to 15 s each on one H100.", "RPBE single point with a search for lower states in our DFT code (244 atoms): 56 s on 16 vCPUs (AMD EPYC).", "r²SCAN+rVV10 single point with a search for lower states in our DFT code, 3 runs (246 atoms): 11 s each on one H100.", "r²SCAN+rVV10 single point with a search for lower states in our DFT code (244 atoms): 101 s on 16 vCPUs (AMD EPYC).", "r²SCAN displacements of hydrogen in our DFT code, 3 runs (246 atoms): 227 to 459 s each on 16 vCPUs (Intel Xeon)."]}